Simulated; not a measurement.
{"reaction": "[MoOF₂(OH)₂]⁻ + HF ⇌ [MoOF₃(OH)(H₂O)]⁻", "what": "Exchange of hydroxide, oxide or water for HF, to give Mo(V) with 3 × fluoride, at a net charge of −1", "ligand": {"name": "fluoride", "as_a_neutral_molecule": "HF", "SMILES_without_its_movable_protons,_and_with_its_donors_numbered": "[F-:1]"}, "about": "An equilibrium in water at 25 °C and infinite dilution, of the sort that decides what wet etches, cleans and polishes dissolve and keep in solution. A complex here has one central atom, and is given in its lowest form found, with whatever number of bound waters that has. Ions and ligands are crossed to fill series, so many of these species would really precipitate, polymerise or react further, or form too slowly to be seen, and none of that is considered.", "series": ["Exchange of hydroxide, oxide or water for HF, to give M(V) with 3 × fluoride, at a net charge of −1", "Exchange of hydroxide, oxide or water for L, with a charge of 0, to give Mo(V) with 3 × L, at a net charge of −1", "Exchange of hydroxide, oxide or water for HF, to give Mo(V) with n × fluoride, at a net charge of −1", "Exchange of hydroxide, oxide or water for HF, to give Mo(V) with 3 × fluoride, at a net charge of q"], "method": {"solvent": "There are two models of the water, both inside a continuum. The fuller one gives each solute 12 explicit outer waters, beyond any that are bound to its centre. The other has no outer waters. The continuum has no hydrogen bonds, and hydrates small or highly charged ions too weakly, so without outer waters a reaction that neutralises charge is often too favourable by many powers of ten.", "structures": "The learned potential OrbMol-v2, with a cheap continuum and corrections from DFT, searched the number of bound waters, the donors, the protons' places, the shape and the conformation. The lowest forms were then relaxed in B3LYP-D4 by PySCF, in C-PCM water with SMD's radii, with def2-SVP on H to F, def2-TZVP on heavier atoms (less the main groups' f functions), and diffuse functions on N, chalcogens and halogens. They were ranked by their free energy in ωB97M-V, the main method, less 8 kJ/mol for each bound water, which is our estimate of its gain from outer waters. The lowest was given outer waters, as were any close second and any likely form with one or two more bound waters, which may last only among outer ones. The lowest of those was then taken, by that method and the potential's vibrations, or by DFT's own where those were in doubt. It's used in every method. The model with no outer waters uses the form from which that cluster was begun, which needn't be its own lowest. Except under its clusters, a species is described below as it is with no outer waters.", "outer_waters": "The learned potential searched about 250 arrangements of the outer waters on that form, and B3LYP-D4 relaxed the whole of the likeliest cluster in which the solute keeps its protons and ligands. Its vibrations are from one-sided differences of DFT's forces, less the potential's estimate of their anharmonic error. A solute X has the chemical potential of X(H₂O)₁₂, less that of (H₂O)₁₂ at a twelfth of the liquid's concentration. One minimum so stands for the liquid's many arrangements. Bound waters may come off as it relaxes, which leaves more than 12 outer ones, and those further ones are subtracted at water's own chemical potential. The solute's conformation isn't searched again among the waters, so it may keep an inner hydrogen bond that they would really open. A free ligand, or an ion with only water's ligands, usually has the mean of two or three independent searches. Any CCSD(T) value with outer waters is ωB97M-V's, plus what CCSD(T) changes in the reaction without them, in which each proton is for this counted as H₃O⁺ less H₂O. There is none if a species has another form among the waters.", "free_energies": "All methods share the terms for nuclear motion: a rigid rotor with B3LYP-D4's unscaled harmonic vibrations, from differences of its forces, with Grimme's free-rotor entropy for modes under about 100 cm⁻¹. Small imaginary wavenumbers, which waters' nearly free turns often give, count as real. The terms include the spin's multiplicity and the symmetry number, which for a complex and its clusters is that of its donors on the nearest ideal polyhedron, halved if it's chiral and its ligand isn't. A linear complex has the whole molecule's, if that is larger. Other forms, conformers and orbital degeneracy aren't counted. Solutes are at 1 mol/L, and water is the pure liquid.", "stand_ins": "So it searched again, with a closed-shell element standing in for the centre, for the forms and outer waters of [MoOF₂(OH)₂]⁻, and for the forms and outer waters of [MoOF₃(OH)(H₂O)]⁻. DFT relaxed both results with the real element, and the second was taken if it was clearly lower or a new form.", "energies": "Final energies are single points by PySCF, in the def2-TZVPD basis with density fitting, in SMD's continuum of water at 25 °C, with SMD18's radii for Br and I and at least 2 Å for each metal. Elements past Kr have def2's scalar-relativistic core potentials, and there is no other relativity, no spin–orbit coupling and no counterpoise correction. The second continuum is C-PCM, with 1.2 times the van der Waals radii (1.32 Å for H, and at least 2.4 Å for metals) and no surface tensions. The values in a vacuum are on the same structures. There most ions with two or more negative charges don't bind their last electrons, which only the basis holds in. Open shells are unrestricted. Several fillings of the centre's open shell were tried where its levels lie close.", "water": "With outer waters, a water molecule's chemical potential is the step from (H₂O)₁₂ to (H₂O)₁₃, by the means of about 16 searches of each. Without them, it's that of one molecule in the continuum, at 55.34 mol/L.", "properties": "Charges, spins and Wiberg's bond orders are of ωB97M-V's orbitals in SMD, in intrinsic atomic orbitals that are built on the free atoms' Hartree–Fock orbitals. The frontier levels are that calculation's too, where the lowest empty one is often a diffuse state, and the dipole is about the centre of mass.", "tests": "Of 464 species that were searched again with twice the starts, 13 came out over 14 kJ/mol lower with outer waters, which is 2.5 powers of ten in a constant, and 13 as much higher. The largest fall was 25 kJ/mol. Of 925 searches of outer waters on ions that had several, 1 ended over 25 kJ/mol above their middle one, or the lower of two. Such a stray is left out, but wouldn't be noticed in a complex with a ligand, which nearly always has only one. In 189 reactions with no outer waters, ωB97M-V/def2-QZVPPD was 2.9 kJ/mol from the main method on average (4.2% of their free energies' mean size). In 189 reactions with no outer waters, ωB97M-V by Psi4 was 0.9 kJ/mol from the main method on average (1.3% of their free energies' mean size).", "runs": "The runs below include those on rival forms, whose warnings needn't apply to the forms that are used."}, "results": [{"model": "with 12 outer waters", "equation": "[MoOF₂(OH)₂]⁻ + HF ⇌ [MoOF₃(OH)(H₂O)]⁻", "known_error": "We found too few measured constants of this sort to check it. As a rough guide, this is the check of our binding constants. Against 553 binding constants that were measured, or follow from measured constants, ωB97M-V's values with 12 outer waters were 2.5 powers of ten off on average (50% of their mean size), with a mean error of +1.8.", "scatter": "Independent searches of one solute's outer waters scatter by about 6 kJ/mol, which here is a standard deviation of about 1.5 in the value.", "log₁₀ K of exchange": {"ωB97M-V": 5.0, "PBE0-D3(BJ)": 1.7, "r²SCAN-D4": 3.1}, "agreement": "The 3 methods agree in sign, and span 3.3, or 66% of ωB97M-V's value. They share the structures and the model of the water, whose errors aren't in that spread."}, {"model": "with no outer waters", "equation": "[MoOF₂(OH)₂]⁻ + HF ⇌ [MoOF₃(OH)(H₂O)]⁻", "known_error": "We found too few measured constants of this sort to check it. As a rough guide, this is the check of our binding constants. Against 553 binding constants that were measured, or follow from measured constants, ωB97M-V's values with no outer waters were 9.3 powers of ten off on average (185% of their mean size), with a mean error of +9.3.", "log₁₀ K of exchange": {"ωB97M-V": 6.2, "PBE0-D3(BJ)": 4.7, "r²SCAN-D4": 6.3, "LC-ωPBE-D3(BJ)": 5.9}, "agreement": "The 4 methods agree in sign, and span 1.6, or 26% of ωB97M-V's value. They share the structures and the model of the water, whose errors aren't in that spread.", "in_another_continuum": {"ωB97M-V in C-PCM": 6.7}}], "free_energy's_parts_kJ_per_mol": {"ωB97M-V energy in a vacuum": -57.2, "ωB97M-V SMD solvation": -13.2, "B3LYP-D4 nuclear motion, with spin and symmetry": 35.3, "total with no outer waters": -35.2, "ωB97M-V change to the model with outer waters": 6.8, "total with 12 outer waters": -28.4}, "species": [{"species": "[MoOF₂(OH)₂]⁻", "spin": "doublet", "spins_tried": ["doublet"], "ωB97M-V_⟨S²⟩": 0.755, "coordination_number": 5, "shape": "distorted trigonal bipyramidal", "opposite_each_other": ["F and F"], "bonds_to_the_centre": [{"donor": "F", "B3LYP-D4_lengths_Å": [1.958, 1.962], "ωB97M-V_bond_orders": [0.54, 0.53]}, {"donor": "O", "B3LYP-D4_lengths_Å": [1.692], "ωB97M-V_bond_orders": [1.79]}, {"donor": "OH", "B3LYP-D4_lengths_Å": [1.951, 1.951], "ωB97M-V_bond_orders": [0.7, 0.7]}], "ωB97M-V_charges_e": {"Mo": 1.89, "F, on average": -0.63, "O": -0.65, "OH, on average": -0.5}, "ωB97M-V_spin_on_the_centre": 0.96, "most_positive_proton": {"on": "O", "ωB97M-V_charge_e": 0.392, "B3LYP-D4_bond_length_Å": 0.972}, "ωB97M-V_levels_eV": {"highest filled": -8.566, "lowest empty": 0.572}, "ωB97M-V_dipole_D": 3.72, "ωB97M-V_SMD_solvation_energy_kJ_per_mol": -253.2, "B3LYP-D4_zero_point_energy_kJ_per_mol": 87.5, "symmetry_number": 2, "searched": {"relaxations by the learned potential": 264, "constitutions ranked by DFT": 17, "forms that DFT began to relax": 14}, "other_forms": [{"form": "[MoOF₂(OH)₂(H₂O)]⁻", "spin": "doublet", "shape": "octahedral", "donors": {"F": 2, "O": 1, "OH": 2, "H₂O": 1}, "free_energy_above_it_with_no_outer_waters_kJ_per_mol": {"ωB97M-V": 8.9, "PBE0-D3(BJ)": 14.4, "r²SCAN-D4": 8.5, "LC-ωPBE-D3(BJ)": 12.3}}], "forms_compared_with_outer_waters": {"about": "Each is from its own search, and as DFT left it. Their free energies are by ωB97M-V and the learned potential's vibrations, and are unsure by about 10 kJ/mol. ", "forms": [{"form": "[MoOF₂(OH)₂]⁻", "spin": "doublet", "shape": "trigonal bipyramidal", "donors": {"F": 2, "O": 1, "OH": 2}, "free_energy_kJ_per_mol": 0}, {"form": "[MoOF₂(OH)₂(H₂O)]⁻", "spin": "doublet", "shape": "octahedral", "donors": {"F": 2, "O": 1, "OH": 2, "H₂O": 1}, "free_energy_kJ_per_mol": 1}]}, "its_clusters_with_outer_waters": [{"hydrogen_bonds_given_to_the_outer_waters": 2, "hydrogen_bonds_taken_from_them": 5, "ωB97M-V_charge_on_them_e": -0.15, "B3LYP-D4_bonds_to_the_centre_Å": {"F": [1.973, 2.0], "O": [1.688], "OH": [1.934, 1.935]}, "ωB97M-V_chemical_potential_less_that_with_no_outer_waters_kJ_per_mol": 6.2}]}, {"species": "HF", "spin": "singlet", "most_positive_proton": {"on": "F", "ωB97M-V_charge_e": 0.511, "B3LYP-D4_bond_length_Å": 0.936}, "ωB97M-V_most_negative_donor's_charge_e": -0.51, "ωB97M-V_levels_eV": {"highest filled": -14.327, "lowest empty": 2.126}, "ωB97M-V_dipole_D": 2.17, "ωB97M-V_SMD_solvation_energy_kJ_per_mol": -17.9, "B3LYP-D4_zero_point_energy_kJ_per_mol": 23.4, "symmetry_number": 1, "searched": {"relaxations by the learned potential": 88, "constitutions ranked by DFT": 1, "forms that DFT began to relax": 1}, "its_clusters_with_outer_waters": [{"hydrogen_bonds_given_to_the_outer_waters": 1, "hydrogen_bonds_taken_from_them": 2, "ωB97M-V_charge_on_them_e": 0.17, "ωB97M-V_chemical_potential_less_that_with_no_outer_waters_kJ_per_mol": -12.1}, {"hydrogen_bonds_given_to_the_outer_waters": 1, "hydrogen_bonds_taken_from_them": 1, "ωB97M-V_charge_on_them_e": 0.16, "ωB97M-V_chemical_potential_less_that_with_no_outer_waters_kJ_per_mol": -9.1}, {"hydrogen_bonds_given_to_the_outer_waters": 1, "hydrogen_bonds_taken_from_them": 2, "ωB97M-V_charge_on_them_e": 0.17, "ωB97M-V_chemical_potential_less_that_with_no_outer_waters_kJ_per_mol": -8.6}]}, {"species": "[MoOF₃(OH)(H₂O)]⁻", "spin": "doublet", "spins_tried": ["doublet"], "ωB97M-V_⟨S²⟩": 0.755, "coordination_number": 6, "shape": "distorted octahedral", "opposite_each_other": ["F and F", "F and OH", "H₂O and O"], "bonds_to_the_centre": [{"donor": "F", "B3LYP-D4_lengths_Å": [1.957, 1.96, 1.975], "ωB97M-V_bond_orders": [0.54, 0.53, 0.5]}, {"donor": "O", "B3LYP-D4_lengths_Å": [1.684], "ωB97M-V_bond_orders": [1.87]}, {"donor": "OH", "B3LYP-D4_lengths_Å": [1.955], "ωB97M-V_bond_orders": [0.7]}, {"donor": "H₂O", "B3LYP-D4_lengths_Å": [2.465], "ωB97M-V_bond_orders": [0.14]}], "ωB97M-V_charges_e": {"Mo": 1.9, "F, on average": -0.63, "H₂O": 0.09, "O": -0.59, "OH": -0.5}, "ωB97M-V_spin_on_the_centre": 0.94, "most_positive_proton": {"on": "O", "ωB97M-V_charge_e": 0.424, "B3LYP-D4_bond_length_Å": 0.971}, "ωB97M-V_levels_eV": {"highest filled": -8.449, "lowest empty": 0.639}, "ωB97M-V_dipole_D": 6.57, "ωB97M-V_SMD_solvation_energy_kJ_per_mol": -284.4, "B3LYP-D4_zero_point_energy_kJ_per_mol": 120.9, "symmetry_number": 1, "searched": {"relaxations by the learned potential": 352, "constitutions ranked by DFT": 12, "forms that DFT began to relax": 18}, "other_forms": [{"form": "[MoOF₃(OH)]⁻", "spin": "doublet", "shape": "trigonal bipyramidal", "donors": {"F": 3, "O": 1, "OH": 1}, "free_energy_above_it_with_no_outer_waters_kJ_per_mol": {"ωB97M-V": -3.3, "PBE0-D3(BJ)": -10.0, "r²SCAN-D4": -3.4, "LC-ωPBE-D3(BJ)": -7.4}}], "B3LYP-D4_harmonic_wavenumbers_cm⁻¹": "95 131 135 152 175 212 214 227 241 268 274 370 393 486 510 525 528 589 784 983 1567 3756 3760 3837", "B3LYP-D4_atoms_Å": "Mo 0.000 0.000 0.000; F -0.466 1.917 -0.095; F 1.786 0.545 0.594; F -1.478 -0.336 -1.239; O 0.959 0.838 -2.110; O -0.694 -0.459 1.464; O 0.812 -1.628 -0.714; H 1.196 1.779 -2.079; H 1.740 -1.751 -0.451; H 1.768 0.380 -2.388", "its_clusters_with_outer_waters": [{"hydrogen_bonds_given_to_the_outer_waters": 2, "hydrogen_bonds_taken_from_them": 5, "ωB97M-V_charge_on_them_e": -0.15, "B3LYP-D4_bonds_to_the_centre_Å": {"F": [1.968, 1.97, 1.994], "O": [1.678], "OH": [1.953], "H₂O": [2.388]}, "ωB97M-V_chemical_potential_less_that_with_no_outer_waters_kJ_per_mol": 3.0}], "the_first_cluster's_B3LYP-D4_atoms_Å": "Mo 0.000 0.000 0.000; F -0.694 1.745 0.671; F 1.826 0.708 0.213; F -1.770 -0.317 -0.799; O 0.190 1.487 -1.860; O -0.144 -0.910 1.403; O 0.696 -1.281 -1.300; H -0.622 1.751 -2.360; H 1.671 -1.458 -1.334; H 0.826 1.189 -2.527; O -0.335 -3.774 -1.790; H -0.061 -2.853 -1.565; H -1.108 -3.671 -2.391; O 0.369 -0.958 -3.961; H 0.460 -1.115 -2.983; H 0.493 -1.831 -4.364; O 3.274 -2.020 -1.850; H 2.937 -2.852 -2.259; H 3.332 -1.380 -2.596; O -4.733 1.099 0.133; H -5.523 1.593 0.396; H -4.075 1.790 -0.143; O 2.098 -4.325 -2.915; H 2.034 -4.274 -3.881; H 1.172 -4.185 -2.588; O -3.532 -0.246 2.238; H -3.992 0.240 1.513; H -4.134 -0.183 2.994; O -2.112 2.121 -3.188; H -2.069 2.642 -4.004; H -2.339 1.198 -3.455; O -2.821 2.897 -0.592; H -2.044 2.537 -0.112; H -2.633 2.698 -1.534; O 3.358 1.796 -1.778; H 2.802 1.441 -1.051; H 2.989 2.673 -1.961; O -2.582 -3.414 -3.426; H -2.593 -2.431 -3.504; H -2.457 -3.733 -4.332; O -2.331 -0.622 -3.434; H -1.405 -0.711 -3.764; H -2.213 -0.579 -2.460; O 3.092 -0.040 -3.838; H 3.126 0.675 -3.160; H 2.140 -0.231 -3.970"}], "run_times": ["a search by a learned potential (OrbMol-v2, with a cheap continuum), with single points and forces by B3LYP-D4 in C-PCM water in PySCF, 2 runs (10 to 14 atoms): 142 to 219 s each on 8 vCPUs (AMD EPYC).", "relaxation of the likeliest forms by B3LYP-D4 in C-PCM water, in PySCF, 4 runs (10 to 11 atoms): 257 to 302 s each on 8 vCPUs (AMD EPYC, Intel Xeon).", "a search by a learned potential (OrbMol-v2, with a cheap continuum and a closed-shell stand-in for the centre), with single points and forces by B3LYP-D4 in C-PCM water in PySCF, 2 runs (10 to 11 atoms): 168 to 233 s each on 8 vCPUs (AMD EPYC, Intel Xeon).", "a search by a learned potential (OrbMol-v2, with a cheap continuum), with single points by B3LYP-D4 in C-PCM water in PySCF, 2 runs (2 to 3 atoms): 18 to 21 s each on 8 vCPUs (AMD EPYC).", "relaxation of the likeliest forms by B3LYP-D4 in C-PCM water, in PySCF, 2 runs (2 to 3 atoms): 16 to 17 s each on 4 vCPUs (AMD EPYC).", "vibrations by B3LYP-D4 in C-PCM water, in PySCF, 4 runs (2 to 8 atoms): 5 to 161 s each on 4 vCPUs (AMD EPYC).", "def2-TZVPD single points in PySCF, in four functionals in SMD water, and in ωB97M-V also in C-PCM and a vacuum, 9 runs (2 to 11 atoms): 9 to 318 s each on 4 vCPUs (AMD EPYC, Intel Xeon).", "vibrations by B3LYP-D4 in C-PCM water, in PySCF, 2 runs (10 to 11 atoms): 124 to 147 s each on 16 vCPUs (AMD EPYC, Intel Xeon).", "a search of outer waters by a learned potential (OrbMol-v2, with a cheap continuum), 7 runs (38 to 47 atoms): 374 to 900 s each on 32 vCPUs (AMD EPYC, Intel Xeon).", "relaxation with outer waters by B3LYP-D4 in C-PCM water, in PySCF, 11 runs (38 to 47 atoms): 313 to 2,557 s each on 16 vCPUs (AMD EPYC, Intel Xeon).", "a search of outer waters by a learned potential (OrbMol-v2, with a cheap continuum), with a closed-shell stand-in for the centre, 4 runs (43 to 47 atoms): 617 to 1,435 s each on 32 vCPUs (AMD EPYC, Intel Xeon).", "def2-TZVPD single points in PySCF, in three functionals in SMD water, 4 runs (43 to 47 atoms): 808 to 1,499 s each on 16 vCPUs (AMD EPYC, Intel Xeon).", "vibrations with outer waters by B3LYP-D4 in C-PCM water, in PySCF, 7 runs (38 to 46 atoms): 856 to 1,873 s each on 32 vCPUs (AMD EPYC, Intel Xeon).", "def2-TZVPD single points in PySCF, in three functionals in SMD water, 3 runs (38 atoms): 551 to 857 s each on 8 vCPUs (AMD EPYC, Intel Xeon)."]}